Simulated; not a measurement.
{"formula": "Tl8SnO6", "space_group": "R-3", "property": "Mössbauer parameters", "of": {"nucleus": "119Sn"}, "method": {"name": "r²SCAN+rVV10", "program": "dft", "known_error": "In our tests its isomer shifts missed 27 measured ones by 0.12 mm/s on average, and its splittings were typically a quarter off, and too large for tin(II)."}, "notes": ["The parameters are for atoms at rest. Velocities are for the γ ray of 23.87 keV. The splitting has the sign of eQVzz, for the excited level's tabulated quadrupole moment Q of −132 mb (Stone, IAEA, INDC(NDS)-0833, 2021).", "The isomer shift is against CaSnO₃ or SnO₂, from the density at the nucleus by a straight line that is fitted to the measured shifts of 27 sites. How well it ranks similar crystals hasn't been tested.", "Spin–orbit coupling is left out, which can move the gradients at and beside Tl and Sn. In our tests it moved some heavy elements' by next to nothing, and Bi's in Bi₂Se₃ by over half."], "caution": "The crystal's structure or ground state is in some doubt; see the notes after the results.", "values": {"sites": {"Sn": {"isomer_shift_mm_per_s": 0.33, "quadrupole_splitting_mm_per_s": 0.36, "Vzz_1e21_V_per_m2": -4.35, "asymmetry": 0, "Vzz_axis": "along c"}}}, "structure": {"cell": {"a": 6.536, "c": 24.895}, "sites": [["Tl", "6c", 0, 0, 0.3322], ["Tl", "18f", 0.0078, 0.3582, 0.4419], ["Sn", "3a", 0, 0, 0], ["O", "18f", 0.0395, 0.7673, 0.0516]], "relaxed_in": "r²SCAN+rVV10", "starting_structure": "a calculated one from the Open Quantum Materials Database"}, "ground_state": {"method": "r²SCAN+rVV10", "program": "dft", "energy_above_hull_meV_per_atom": 56, "magnetic_order": "none"}, "notes_on_the_results": {"notes": ["By Löwdin's projections, Sn's valence shell holds 0.85 s and 1.49 p electrons, of which the p orbital along the axis of Vzz holds 0.51 electrons, and the two across it 0.49 each on average. These counts move charge from anions to cations, so they compare only between sites with like neighbours, and to about 0.03 electron. In our tests an imbalance of under 0.2 electron followed the gradient poorly. In a few test crystals an s electron was worth about +3.6 mm/s of shift, and a p electron −0.4.", "The remaining notes are on the crystal's structure and ground state.", "At its size, the gap in r²SCAN+rVV10 is typically 20 to 40% too narrow, by our tests, and can be under half the real one."]}, "run_times": {"this_property": ["r²SCAN+rVV10 single point with electric field gradients (15 atoms, 196 k-points): 13 s on 16 vCPUs (Intel Xeon).", "r²SCAN+rVV10 single point (15 atoms, 196 k-points): 12 s on 16 vCPUs (Intel Xeon).", "Together these used 6.7 vCPU-minutes."]}}